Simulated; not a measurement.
{"formula": "Cs2RuO3", "space_group": "P-62c", "property": "Mössbauer parameters", "of": {"nucleus": "99Ru"}, "method": {"name": "r²SCAN+rVV10", "program": "dft", "known_error": "In our tests its isomer shifts missed 11 measured ones by 0.06 mm/s on average, of a range of 1.9."}, "notes": ["The parameters are for atoms at rest. Velocities are for the γ ray of 89.4 keV. The coupling is eQVzz, for the excited level's tabulated quadrupole moment Q of +231 mb (Stone, IAEA, INDC(NDS)-0833, 2021).", "The hyperfine field rests on the calculated magnetic order, leaves out its orbital and dipolar parts, which can be as large, and isn't given as a value. In our tests on two oxides, with parallel spins, it was 0.9 and 2.9 times the measured one.", "The isomer shift is against Ru metal, from the density at the nucleus by a straight line that is fitted to the measured shifts of 11 sites. Four of those are complex ions, which we calculated in salts of our own choice. We haven't compared this nucleus's calculated couplings with measured ones.", "The gradients are those of the magnetic state, whose order, uneven filling of the orbitals or slight distortion can give a site a gradient or an asymmetry that the structure's symmetry forbids.", "The gradient at Ru depends on how its open d shell is filled, which spin–orbit coupling, left out here, can change. In our tests on four salts of Fe with nearly degenerate d orbitals, the splittings were mostly 1.6 to 3 times too large.", "The remaining notes are on the crystal's structure and ground state.", "Without a U, the gap in r²SCAN+rVV10 of a compound with moments on an open d shell can be several times too narrow.", "r²SCAN+rVV10 can choose the wrong magnetic order, or give one to a crystal that really has none."], "caution": "The crystal's structure or ground state is in some doubt; see the notes after the results.", "values": {"sites": {"Ru": {"isomer_shift_mm_per_s": 0.54, "quadrupole_coupling_mm_per_s": -0.68, "Vzz_1e21_V_per_m2": -8.72, "asymmetry": 0, "Vzz_axis": "along c", "contact_hyperfine_field_T": null}}}, "structure": {"cell": {"a": 6.787, "c": 8.014}, "sites": [["Cs", "2a", 0, 0, 0], ["Cs", "2c", "1/3", "2/3", 0.25], ["Ru", "2d", "2/3", "1/3", 0.25], ["O", "6h", 0.3719, 0.1347, 0.25]], "relaxed_in": "r²SCAN+rVV10", "starting_structure": "a calculated one, made by putting other elements into a structure from the Materials Project or the Crystallography Open Database and relaxing it with the learned potential PET-OMat"}, "ground_state": {"method": "r²SCAN+rVV10", "program": "dft", "energy_above_hull_meV_per_atom": 25, "magnetic_order": "antiferromagnetic"}, "notes_on_the_results": {"notes": ["At Ru the calculation gives a contact hyperfine field of size 25.9 T.", "By Löwdin's projections, Ru's d orbitals hold 6.32 electrons, and dxy + dx²−y² − (dxz + dyz)/2 − dz² is −1.10, with z along the axis of Vzz. These counts move charge from anions to cations, so they compare only between sites with like neighbours, and to about 0.03 electron. A positive imbalance makes Vzz more positive, but uneven p orbitals, which aren't counted, often outweigh it.", "The remaining notes are on the crystal's structure and ground state.", "The ground state leaves out spin–orbit coupling, which is strong on Ru, and can change or remove the moments, and with them the order and any gap."]}, "run_times": {"this_property": ["r²SCAN+rVV10 single point with electric field gradients (12 atoms, 180 k-points, spin-polarised): 31 s on 16 vCPUs (Intel Xeon).", "r²SCAN+rVV10 single point (12 atoms, 180 k-points, spin-polarised): 33 s on 16 vCPUs (Intel Xeon).", "Together these used 17 vCPU-minutes."]}}